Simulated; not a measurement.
{"formula": "MgAgSb", "space_group": "I-4c2", "property": "point defect", "of": {"defect": "Mg vacancy"}, "method": {"name": "HSE06 supercell at one k-point, with the atoms held where r²SCAN left them after a search in PBEsol, and corrected for its size", "program": "VASP 6.6.1, with our DFT code for the band gap and the permittivities, and pydefect 0.10.1 for the correction"}, "notes": ["Charges from +2 to −2 were calculated, in a supercell of 96 atoms whose images lie 13.0 Å apart. There, at one mean-value k-point, away from Γ, VASP relaxed 25 defect structures with PBEsol, and then, with r²SCAN, the best at each charge that the defect held. A relaxation stops, often at its first step in the second functional, once it is predicted to gain under 4 meV more in the first or 8 meV in the second, and that gain is counted. One that runs out of steps may have up to 50 meV left. The size correction (after Kumagai and Oba) uses a static permittivity of 31 to 32 by axis.", "At a charge of 0 or above, the vacancy's holes can bond the anions around it in many ways. So further starting structures brought those anions together, or moved one towards the empty site. The most promising new structures, if any, were also relaxed in r²SCAN, and count where it finds them clearly lower. A still lower one isn't ruled out.", "A shallow level's depth isn't the hybrid's own, since the model takes its mass and permittivity from the study in r²SCAN."], "caution": "Some of these results are doubtful; see the notes after them.", "values": {"host_band_gap_eV": 0.3, "stable_charges": [0, -1, -2], "transition_levels": [{"charges": "0/-1", "above_valence_band_eV": 0.0, "below_conduction_band_eV": 0.3, "kind": "shallow acceptor"}, {"charges": "-1/-2", "above_valence_band_eV": 0.01, "below_conduction_band_eV": 0.28, "kind": "shallow acceptor"}]}, "structure": {"cell": {"a": 9.221, "c": 12.653}, "sites": [["Mg", "16i", 0.0276, 0.2809, 0.1133], ["Ag", "4a", 0, 0, 0.25], ["Ag", "4b", 0, 0, 0], ["Ag", "8e", 0.2801, 0.2801, 0.25], ["Sb", "16i", 0.0267, 0.2661, 0.3832]], "relaxed_in": "r²SCAN", "starting_structure": "a measured one from the Crystallography Open Database"}, "ground_state": {"method": "r²SCAN", "program": "our DFT code", "energy_above_hull_meV_per_atom": 23, "magnetic_order": "none"}, "notes_on_the_results": {"notes": ["VASP then ran HSE06 on two of the defect's structures and on the perfect cell, with the atoms held. Those are the states that were stable in r²SCAN or might become so, and the hybrid hasn't tested any other charge. The valence-band top is the perfect cell's highest level, moved by r²SCAN's step from its k-point to the true top, and the gap of 0.3 eV is HSE06's by our DFT code. These values leave out spin–orbit coupling, which hardly changes the ground state's gap.", "As the Fermi level rises through the gap, the defect's charge goes from 0 to −1, then −2. (0/−1) is shallow: no deeper state of its hole was found, and a hydrogen-like model with a calculated band mass of 0.26 free-electron masses binds it by under 0.01 eV. (−1/−2) is shallow: no deeper state of its hole was found, and a hydrogen-like model with a calculated band mass of 0.26 free-electron masses binds it by roughly 0.014 eV. No positive state was found to be stable in the gap.", "Counting from the valence-band top, the study from r²SCAN's energies, in the same gap, has (0/−1) shallow, under 0.01 eV from the valence-band top by a hydrogen-like model; (−1/−2) shallow, about 0.014 eV from the valence-band top by a hydrogen-like model.", "At a charge of −2, its 4 nearest Ag (at first 2.90 to 3.12 Å away) move about 0.05 Å inwards, and its 5 nearest Sb (at first 2.96 to 3.42 Å away) move by under 0.05 Å on average.", "In HSE06 some of the charge is in a band at a charge of −1, so that state is left out.", "These further numbers aren't settled. A state at a charge of −1 isn't counted, since some of the charge is in a band. If it is counted, then by HSE06's own states, at −1 and −2, (−1/−2) lies 0.03 eV above the valence-band top. The energy of so spread a hole depends on the cell. At its one k-point, the perfect crystal's highest filled level lies 0.19 eV below the valence-band top, and the hole gains up to 0.06 eV by exchange with itself.", "Another form of this crystal is 3 meV per atom lower, so this one may be unstable to a distortion that this supercell can't hold.", "The remaining notes are on the crystal's structure and ground state.", "In r²SCAN, a gap as narrow as this crystal's is often half the real one, or less."], "on_the_method": {"known_error": "This sort of defect wasn't checked systematically, but donors' levels deeper than 0.1 eV were 0.3 eV from measured ones on average, and anion vacancies' 0.5 eV."}}, "run_times": {"this_property": ["Our DFT code, r²SCAN single point (24 atoms, 16 k-points): 24 s on 4 vCPUs (Intel Xeon).", "Our DFT code, HSE06 single point with band energies, 3 runs (24 atoms, 3×3×3 k-mesh): from 3.2 min (bands at 4 k-points) to 5.4 min (bands at 10 k-points) on 32 vCPUs (Intel Xeon), summing to 14 min.", "Our DFT code, r²SCAN single point with band energies (24 atoms, 75 k-points, bands at 4 k-points): 71 s on 4 vCPUs (Intel Xeon).", "Our DFT code, r²SCAN DFPT Γ-point phonons, permittivity and Born charges with their ground state (24 atoms, 75 k-points, 8×8×8 k-mesh for the density and further k-points of its own for the field's response): 21 min on 16 vCPUs (Intel Xeon).", "pydefect, finite-size charge corrections, 14 runs: 2 to 3 s each on 4 vCPUs (AMD EPYC), summing to 36 s.", "Its runs, timed or not, include those on the perfect crystal, and the semilocal search for the defect's structures."]}}